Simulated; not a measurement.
{"formula": "La2Ir3Al5", "space_group": "Ibam", "property": "relaxed structure and formation energy", "method": {"name": "r²SCAN", "program": "dft", "known_error": "On alloys and other crystals with few anions or none in our tests, it missed measured formation enthalpies by 0.05 eV per atom and volumes by 1.5% on average. Its competing phases and elements may have used any of our builds. Put on one zero, their energies agreed within 0.13 meV per atom in nine of ten, but about one magnetic run in fifty ended in another state."}, "notes": ["A learned potential took the relaxation's first steps, and DFT finished it. No distortion of lower symmetry was looked for, except any that an order of spins or orbitals brings, so the crystal may be unstable against one.", "The values with spin–orbit coupling rest on a further run, with no atom moved. All the others leave it out.", "The hull is built from a list of measured and predicted phases of these elements, in the same method. Most of those were relaxed by a learned potential and then loosely by DFT, which in a few left the potential's cell as it was.", "In our tests the cohesive energies of 22 transition metals missed by 0.4 eV per atom on average, and a compound carries its elements' errors in proportion.", "The states at the Fermi level are averaged over about 0.1 eV.", "A label such as Ir1 counts that element's sites, in the structure's order.", "The formation energy is relative to double hcp La, fcc Ir and fcc Al.", "Our list of phases has no other structure of this formula, so none was compared."], "structure": {"cell": {"a": 10.325, "b": 12.699, "c": 5.83}, "sites": [["La", "8j", 0.2257, 0.3603, 0], ["Ir", "4a", 0, 0, 0.25], ["Ir", "8j", 0.1021, 0.644, 0], ["Al", "4b", 0.5, 0, 0.25], ["Al", "8g", 0, 0.211, 0.25], ["Al", "8j", 0.163, 0.0891, 0]], "relaxed_in": "r²SCAN", "before_relaxation": {"source": "a calculated one from the Alexandria database", "space_group": "Ibam", "cell": {"a": 10.329, "b": 12.768, "c": 5.849}, "sites": [["La", "8j", 0.2252, 0.3597, 0], ["Ir", "4a", 0, 0, 0.25], ["Ir", "8j", 0.1006, 0.6452, 0], ["Al", "4b", 0.5, 0, 0.25], ["Al", "8g", 0, 0.2092, 0.25], ["Al", "8j", 0.1655, 0.0883, 0]]}}, "values": {"formation_energy_eV_per_atom": -0.881, "energy_above_hull_meV_per_atom": 32, "cohesive_energy_eV_per_atom": 5.6, "band_gap_eV": 0.0, "states_at_fermi_level_per_eV_per_atom": 0.5, "unenhanced_sommerfeld_coefficient_mJ_per_K2_per_mol_of_atoms": 1.17, "density_g_per_cm3": 8.6, "volume_Å3_per_atom": 19.11, "magnetic_order": "none", "formation_energy_with_spin_orbit_eV_per_atom": -0.874, "band_gap_with_spin_orbit_eV": 0.0, "states_at_fermi_level_with_spin_orbit_per_eV_per_atom": 0.48, "dimensions_of_bonding": 3, "is_polar": false, "nearest_neighbours_Å": {"Ir–Al": 2.5, "La–Al": 3.12}, "neighbours": {"La": "10 Al at 3.12 to 3.50 Å and 4 Ir (2 at 3.18, 1 at 3.27 and 1 at 3.38 Å)", "Ir1": "6 Al (4 at 2.50 and 2 at 2.68 Å) and 2 Ir at 2.91 Å", "Ir2": "5 Al (1 at 2.52 and 4 at 2.57 Å) and 4 La (2 at 3.18, 1 at 3.27 and 1 at 3.38 Å)", "Al1": "4 Ir at 2.57 Å, 2 Al at 2.91 Å and 4 La at 3.27 Å", "Al2": "3 Ir (2 at 2.57 and 1 at 2.68 Å), 4 Al (2 at 2.71 and 2 at 2.91 Å) and 4 La (2 at 3.31 and 2 at 3.34 Å)", "Al3": "3 Ir (2 at 2.50 and 1 at 2.52 Å), 2 Al at 2.71 Å and 4 La (1 at 3.12, 2 at 3.20 and 1 at 3.50 Å)"}, "lowest_mixture_of_other_formulas": [{"formula": "La2Ir3Al9", "space_group": "Cmcm", "share_of_atoms": 0.467, "formation_energy_eV_per_atom": -0.887, "structure_is_from": "the Materials Project"}, {"formula": "LaIr2Al2", "space_group": "P4/nmm", "share_of_atoms": 0.333, "formation_energy_eV_per_atom": -0.966, "structure_is_from": "OQMD"}, {"formula": "LaIrAl", "space_group": "Pnma", "share_of_atoms": 0.2, "formation_energy_eV_per_atom": -0.888, "structure_is_by_analogy": true}], "energy_above_that_mixture_meV_per_atom": 32}, "notes_on_the_results": {"notes": ["The relaxed crystal is itself among the listed phases, one from Alexandria.", "No lower state came from starting with parallel spins."]}, "run_times": {"relaxation_and_ground_state": ["The learned potential PET-MAD, first guess at the structure, which DFT may not use (20 atoms): 15 s on 4 vCPUs (AMD EPYC).", "r²SCAN single point, 5 runs (20 atoms): from 9 s (96 k-points, light settings) to 61 s (288 k-points) on 4 vCPUs, summing to 2.9 min.", "r²SCAN relaxation (20 atoms, 135 k-points, 5 steps): 4 s on one H100 GPU.", "r²SCAN single point with band energies (20 atoms, 135 k-points, bands at 116 k-points): 69 s on 4 vCPUs (Intel Xeon 6975P-C).", "r²SCAN single point with density of states (20 atoms, 45 k-points, 360-point k-mesh for the density of states): 22 s on 4 vCPUs (Intel Xeon 6975P-C).", "r²SCAN+SOC single point with density of states (20 atoms, 45 k-points, 360-point k-mesh for the density of states): 33 s on 16 vCPUs (AMD EPYC 9R45).", "Together these used 27 vCPU-minutes and 4 s of an H100."]}}